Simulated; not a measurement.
{"material": "amorphous SiO₂/largely crystalline HfO₂ with an oxide layer of 50% Po and 50% Th", "family": "dipole layers between amorphous silica and largely crystalline hafnia", "design": {"dopant": "Th", "codopant": "Po", "share": 50}, "added_cations_1e14_per_cm2": {"Po": 3.63, "Th": 3.63}, "method": "Learned potentials made this structure. NEP89 quenched the two films, and PET-MAD relaxed them, and then, with every mass set to 25 u, melted the middle of the stack at 5000 K, held it at 3200 K for 4.5 ps, cooled it to 1400 K in 9 ps and then to 100 K, and relaxed it. r²SCAN at 500 eV (PAW, Γ point, dipole correction) then relaxed it for up to 12 steps, towards 0.12 eV/Å. Atoms tagged 0 stayed where the potentials put them, and those tagged 2 moved as one body. The undoped stacks' and crystalline oxides' values were calculated beforehand in the DFT code, with the same PAW files. A threshold shift is the vacuum step of a blank, which is the same stack with a layer of HfO₂, less this stack's.", "check_against_measurements": "This method missed its check: for six elements, differences between mean shifts were 0.32 V off, where 0.25 was allowed and predicting no change gives 0.44. That supports a large change's direction, and not its size. The other quantities are unchecked. No measured shift was compared for Po. No measured shift was compared for Th.", "limits": "There is no silicon channel, gate metal or fixed charge, and the layer was put at the interface by hand. The potentials have no explicit long-range electrostatics. PET-MAD's energies favour large dipoles more than r²SCAN's do, so it probably exaggerates differences between layers. The slab's free faces can set its gap. The melt's height is fixed by an assumed volume for each oxide, which the added thickness mostly repeats.", "note": "This is one small glass. Its step scatters from glass to glass by 0.6 to 1.2 V, depending on the layer, so only the mean of many is a prediction. A state's shares are as the DFT code divides it among the atoms, and another division would give other shares.", "zero_of_the_shifts": "The blank only adds HfO₂ to HfO₂, which should shift nothing, yet its vacuum step lies 0.26 ± 0.05 V from that of the stack with no layer, for an unknown cause. So the zero of these shifts is unsure by about that much, and those from the blank were mostly more negative than the measured ones.", "threshold_shift_of_all_cells_V": {"mean": -0.834, "standard_error": 0.07, "cells": 127, "mean_from_the_stack_with_no_layer": -0.569}, "r2SCAN": {"vacuum_step_hafnia_less_silica_eV": -0.009, "slab_gap_eV": 2.864, "highest_filled_state_shares": {"Si": 0.0, "O": 0.95, "Hf": 0.04, "Th": 0.0, "Po": 0.0}, "lowest_empty_state_shares": {"Si": 0.04, "O": 0.46, "Hf": 0.01, "Th": 0.01, "Po": 0.49}, "threshold_shift_V": -1.41, "largest_force_left_eV_per_angstrom": 0.087, "dopants": {"Po": {"effective_coordination_number": 3.5, "oxygen_bond_angstrom": 2.074, "share_of_its_oxygens_on_Si": 0.36, "share_of_its_oxygens_on_Hf": 0.64}, "Th": {"effective_coordination_number": 5.73, "oxygen_bond_angstrom": 2.354, "share_of_its_oxygens_on_Si": 0.56, "share_of_its_oxygens_on_Hf": 0.6}}, "Si_O_Si_bridges": 37, "oxygens_on_one_Si": 23, "O_O_bonds": 0}, "structure_from_the_learned_potentials": {"cell_angstrom": [10.5, 10.5, 30.0], "elements": "Si O O Si Si Si Si O O Si Si O Si O O O O O O Si O O Si O O O O Si O Si O Si O O O O O O Si O O O Si O Si O Si Si O Si O Si Si O O Si O O O O O O O Si O Si O O O O O O O O O Hf Hf Hf O O O Hf O Hf O Hf O Hf Hf Hf O O O Hf O O Hf Hf O O Hf Hf O O O Hf O O Hf O O Hf O O O O O Hf Hf O O Hf O O Hf O O Hf Hf O O O O O O O O O O O Hf O O O Th O O O O O O Po O Po O O O O Th O Th Th O O Po Po O O", "tags": "000110000011010101110110011001011111011101001111100011011110010010101010121212222212222122112112112121211122111211212122112212222111211211211122111111111111111111111111", "positions_angstrom": [[0.76, 0.581, 6.071], [4.452, 4.374, 8.237], [8.65, 3.185, 6.96], [9.998, 2.295, 14.762], [10.224, 3.702, 10.485], [4.683, 7.5, 6.771], [5.706, 1.906, 6.164], [0.191, 9.733, 6.778], [2.17, 0.05, 5.419], [8.631, 1.666, 6.371], [5.966, 8.562, 10.177], [4.454, 7.935, 10.563], [9.533, 9.768, 7.92], [3.325, 1.751, 12.495], [4.379, 6.017, 6.158], [8.516, 0.702, 11.352], [1.183, 1.844, 6.996], [1.405, 6.26, 12.734], [1.918, 10.192, 13.967], [0.332, 10.081, 13.398], [5.341, 3.475, 5.899], [5.707, 9.929, 9.32], [2.82, 4.789, 16.42], [3.704, 10.429, 7.674], [3.813, 7.754, 8.126], [8.35, 2.528, 14.545], [1.001, 4.706, 10.772], [9.352, 4.511, 7.564], [2.787, 3.875, 6.26], [9.984, 0.573, 10.713], [4.206, 8.718, 5.78], [6.978, 0.888, 17.588], [10.112, 10.105, 9.4], [7.154, 0.314, 16.079], [6.103, 2.299, 17.6], [7.621, 8.273, 14.189], [7.197, 1.58, 5.621], [6.602, 8.817, 11.67], [3.341, 4.19, 9.402], [2.229, 4.486, 14.921], [8.646, 0.603, 7.614], [3.972, 3.607, 10.774], [1.56, 3.396, 7.208], [2.054, 3.38, 8.753], [3.267, 7.306, 9.622], [0.497, 2.964, 13.581], [8.731, 5.601, 12.033], [4.324, 2.088, 11.31], [1.728, 7.464, 10.269], [7.62, 7.162, 7.919], [9.89, 1.242, 5.378], [4.726, 0.668, 8.704], [6.32, 8.532, 13.287], [5.283, 1.853, 14.881], [8.622, 8.436, 7.916], [0.896, 6.321, 11.192], [6.878, 7.396, 9.416], [3.951, 1.263, 9.952], [5.206, 7.316, 13.39], [9.582, 4.357, 9.16], [0.354, 4.46, 6.929], [9.759, 6.582, 11.17], [4.675, 0.869, 5.444], [4.265, 4.461, 6.613], [5.861, 2.038, 11.733], [3.661, 10.243, 6.049], [3.279, 5.725, 9.847], [8.454, 5.859, 7.335], [0.016, 2.116, 10.398], [5.608, 1.663, 7.781], [0.287, 6.297, 15.627], [6.298, 7.531, 7.032], [4.337, 7.767, 18.641], [6.743, 1.678, 24.62], [7.235, 3.888, 19.822], [5.305, 1.677, 23.094], [5.069, 10.44, 15.819], [0.061, 5.173, 23.09], [6.418, 10.426, 22.807], [9.188, 5.171, 24.558], [3.892, 6.933, 22.614], [0.055, 1.677, 23.091], [3.475, 2.443, 19.071], [5.303, 8.678, 23.1], [3.89, 10.43, 22.612], [7.891, 10.426, 24.192], [9.15, 3.417, 22.606], [4.262, 6.879, 20.504], [7.893, 6.925, 24.192], [7.894, 3.422, 24.19], [5.275, 1.763, 20.852], [6.297, 6.822, 19.96], [3.932, 8.682, 24.572], [9.091, 3.814, 20.484], [5.704, 4.79, 17.872], [9.144, 6.927, 22.607], [1.26, 0.034, 16.998], [6.251, 8.738, 19.24], [1.491, 8.678, 24.619], [8.962, 5.85, 19.638], [2.641, 6.927, 24.196], [5.286, 3.445, 19.526], [6.426, 3.425, 22.799], [0.314, 4.914, 21.017], [0.012, 8.617, 14.016], [1.418, 2.802, 19.443], [1.177, 3.425, 22.799], [6.749, 5.173, 24.62], [0.22, 6.773, 20.229], [1.566, 8.569, 16.285], [8.458, 5.732, 16.832], [2.642, 3.425, 24.193], [4.988, 8.76, 20.977], [9.929, 9.625, 17.285], [1.17, 6.927, 22.806], [2.3, 6.806, 19.947], [1.168, 10.428, 22.806], [10.282, 5.018, 17.256], [2.638, 10.428, 24.196], [9.184, 8.677, 24.562], [10.137, 2.048, 20.767], [7.291, 5.922, 18.512], [3.934, 1.678, 24.568], [3.899, 3.424, 22.61], [2.456, 7.667, 18.027], [6.418, 6.928, 22.808], [1.497, 5.174, 24.619], [0.055, 8.678, 23.092], [5.31, 5.174, 23.095], [0.459, 6.828, 18.219], [7.771, 9.448, 20.168], [0.066, 8.621, 20.9], [9.14, 10.428, 22.605], [4.71, 4.923, 20.723], [10.091, 3.776, 15.695], [6.744, 8.676, 24.622], [7.337, 7.847, 17.736], [7.16, 5.861, 11.708], [1.491, 1.68, 24.62], [2.074, 1.612, 21.014], [0.374, 5.012, 14.102], [0.827, 1.264, 18.502], [3.937, 5.176, 24.564], [9.184, 1.672, 24.565], [9.619, 10.445, 19.834], [9.051, 5.723, 13.591], [2.164, 9.559, 18.576], [8.202, 1.112, 18.546], [9.745, 0.66, 13.978], [1.843, 4.292, 17.634], [4.133, 8.739, 15.498], [6.005, 3.633, 15.942], [5.727, 9.967, 13.819], [2.436, 8.145, 14.535], [3.986, 3.628, 16.309], [10.114, 3.648, 18.745], [5.295, 4.381, 13.844], [5.706, 10.34, 17.986], [2.719, 2.171, 14.528], [3.123, 6.354, 16.51], [7.332, 1.156, 13.15], [9.079, 7.992, 15.924], [0.69, 1.563, 15.72], [3.206, 0.68, 16.228], [3.633, 0.565, 20.34], [5.229, 5.573, 12.293], [0.442, 10.315, 11.804], [9.104, 4.045, 11.63]]}, "structure_after_r2SCAN": {"cell_angstrom": [10.5, 10.5, 30.0], "elements": "Si O O Si Si Si Si O O Si Si O Si O O O O O O Si O O Si O O O O Si O Si O Si O O O O O O Si O O O Si O Si O Si Si O Si O Si Si O O Si O O O O O O O Si O Si O O O O O O O O O Hf Hf Hf O O O Hf O Hf O Hf O Hf Hf Hf O O O Hf O O Hf Hf O O Hf Hf O O O Hf O O Hf O O Hf O O O O O Hf Hf O O Hf O O Hf O O Hf Hf O O O O O O O O O O O Hf O O O Th O O O O O O Po O Po O O O O Th O Th Th O O Po Po O O", "tags": "000110000011010101110110011001011111011101001111100011011110010010101010121212222212222122112112112121211122111211212122112212222111211211211122111111111111111111111111", "positions_angstrom": [[0.76, 0.581, 6.071], [4.452, 4.374, 8.237], [8.65, 3.185, 6.96], [10.209, 2.583, 14.723], [10.234, 3.735, 10.494], [4.683, 7.5, 6.771], [5.706, 1.906, 6.164], [0.191, 9.733, 6.778], [2.17, 0.05, 5.419], [8.631, 1.666, 6.371], [5.978, 8.585, 10.16], [4.457, 7.959, 10.544], [9.533, 9.768, 7.92], [3.503, 1.812, 12.511], [4.379, 6.017, 6.158], [8.601, 0.689, 11.369], [1.183, 1.844, 6.996], [1.505, 6.469, 12.594], [2.088, 10.407, 13.925], [0.509, 10.306, 13.364], [5.341, 3.475, 5.899], [5.719, 9.93, 9.28], [3.078, 5.119, 16.292], [3.704, 10.429, 7.674], [3.813, 7.754, 8.126], [8.551, 2.787, 14.567], [1.005, 4.761, 10.76], [9.352, 4.511, 7.564], [2.787, 3.875, 6.26], [10.053, 0.601, 10.696], [4.206, 8.718, 5.78], [7.258, 1.189, 17.46], [10.142, 10.124, 9.383], [7.42, 0.55, 15.966], [6.407, 2.609, 17.448], [7.742, 8.46, 14.166], [7.197, 1.58, 5.621], [6.631, 8.855, 11.629], [3.344, 4.205, 9.409], [2.469, 4.803, 14.801], [8.646, 0.603, 7.614], [4.02, 3.647, 10.763], [1.56, 3.396, 7.208], [2.054, 3.38, 8.753], [3.267, 7.326, 9.602], [0.694, 3.255, 13.528], [8.771, 5.652, 12.003], [4.463, 2.151, 11.295], [1.7, 7.504, 10.108], [7.62, 7.162, 7.919], [9.89, 1.242, 5.378], [4.726, 0.668, 8.704], [6.437, 8.697, 13.275], [5.535, 2.105, 14.822], [8.622, 8.436, 7.916], [0.901, 6.402, 11.097], [6.871, 7.394, 9.409], [4.021, 1.285, 9.976], [5.309, 7.481, 13.423], [9.582, 4.357, 9.16], [0.354, 4.46, 6.929], [9.762, 6.619, 11.079], [4.675, 0.869, 5.444], [4.265, 4.461, 6.613], [6.008, 2.137, 11.678], [3.661, 10.243, 6.049], [3.296, 5.748, 9.858], [8.454, 5.859, 7.335], [0.043, 2.157, 10.382], [5.608, 1.663, 7.781], [0.524, 6.607, 15.541], [6.298, 7.531, 7.032], [4.659, 8.073, 18.515], [7.139, 2.099, 24.505], [7.547, 4.274, 19.694], [5.701, 2.098, 22.98], [5.276, 10.708, 15.774], [0.456, 5.593, 22.975], [6.813, 10.847, 22.693], [9.584, 5.592, 24.444], [4.287, 7.353, 22.5], [0.451, 2.097, 22.977], [3.779, 2.874, 18.981], [5.698, 9.099, 22.985], [4.285, 10.851, 22.497], [8.286, 10.846, 24.078], [9.545, 3.838, 22.492], [4.56, 7.259, 20.398], [8.289, 7.346, 24.078], [8.29, 3.843, 24.076], [5.632, 2.113, 20.724], [6.609, 7.191, 19.881], [4.328, 9.103, 24.457], [9.407, 4.226, 20.401], [5.983, 5.101, 17.743], [9.539, 7.348, 22.493], [1.499, 0.352, 16.983], [6.585, 9.084, 19.15], [1.887, 9.098, 24.505], [9.26, 6.215, 19.561], [3.036, 7.348, 24.082], [5.57, 3.807, 19.427], [6.822, 3.846, 22.684], [0.672, 5.3, 20.888], [0.096, 8.892, 14.015], [1.736, 3.171, 19.416], [1.572, 3.845, 22.684], [7.145, 5.594, 24.505], [0.521, 7.169, 20.139], [1.738, 8.874, 16.236], [8.719, 6.032, 16.779], [3.038, 3.846, 24.079], [5.294, 9.174, 20.836], [10.19, 9.982, 17.318], [1.565, 7.348, 22.692], [2.6, 7.189, 19.853], [1.563, 10.849, 22.691], [10.555, 5.349, 17.209], [3.034, 10.849, 24.081], [9.58, 9.098, 24.448], [10.498, 2.453, 20.692], [7.556, 6.218, 18.45], [4.329, 2.098, 24.454], [4.294, 3.844, 22.496], [2.767, 8.0, 17.933], [6.814, 7.349, 22.694], [1.892, 5.595, 24.505], [0.45, 9.098, 22.977], [5.705, 5.595, 22.981], [0.742, 7.17, 18.132], [8.099, 9.735, 20.11], [0.437, 9.034, 20.784], [9.536, 10.848, 22.491], [5.019, 5.309, 20.573], [10.347, 4.062, 15.667], [7.14, 9.097, 24.508], [7.624, 8.17, 17.633], [7.194, 5.905, 11.734], [1.887, 2.101, 24.506], [2.462, 2.022, 20.968], [0.557, 5.3, 14.056], [1.188, 1.604, 18.481], [4.333, 5.597, 24.45], [9.579, 2.092, 24.45], [9.899, 10.845, 19.809], [9.193, 5.83, 13.526], [2.529, 9.883, 18.474], [8.446, 1.421, 18.454], [9.97, 0.972, 13.874], [2.113, 4.671, 17.525], [4.307, 9.02, 15.51], [6.228, 3.904, 15.834], [5.883, 10.174, 13.757], [2.635, 8.403, 14.55], [4.23, 3.944, 16.214], [10.412, 3.974, 18.671], [5.342, 4.557, 13.754], [5.964, 10.674, 17.893], [2.926, 2.464, 14.476], [3.37, 6.694, 16.346], [7.516, 1.366, 13.172], [9.297, 8.328, 15.93], [0.906, 1.831, 15.658], [3.433, 0.99, 16.135], [3.972, 0.937, 20.286], [5.264, 5.79, 12.27], [0.592, 10.412, 11.75], [9.091, 4.074, 11.614]]}, "run_times": ["melt and quench of 2 cells with the learned potential PET-MAD, 64 runs (168 atoms): 4,283 to 6,099 s each on 4 vCPUs (AMD EPYC).", "r²SCAN relaxation, 128 runs (168 atoms): 510 to 3,477 s each on 16 vCPUs (AMD EPYC, Intel Xeon).", "HSE06 single point, 4 runs (168 atoms): 760 to 1,526 s each on 16 vCPUs (AMD EPYC, Intel Xeon)."]}